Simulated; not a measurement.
{"formula": "V4W2Ga3C3", "space_group": "C2/c", "property": "plasma frequency and Fermi velocity", "method": {"name": "r²SCAN", "program": "The DFT code and BoltzTraP2 26.3.1", "known_error": "In our tests on 28 metals, its plasma frequencies missed the measured ones by 13% in the median and were mostly too high, most of all in the magnets Fe and FeSn, at 1.7 and 2.6 times the measured."}, "notes": ["BoltzTraP2 interpolated the bands from 1469 irreducible k-points. The sums over the Fermi surface are at 300 K, without spin–orbit coupling. The plasma frequency is Drude's, unscreened. All electrons are taken to have one mean free path λ, which isn't calculated. Correlations that make electrons heavier are left out."], "values": {"plasma_frequency_eV": 3.8, "rms_fermi_velocity_1e5_m_per_s": 3.81, "resistivity_times_mean_free_path_1e-16_ohm_m2": 14.1, "lowest_plasma_frequency_eV": 2.2, "highest_plasma_frequency_eV": 4.39, "resistivity_times_mean_free_path_along_best_axis_1e-16_ohm_m2": 11.0, "resistivity_times_mean_free_path_along_worst_axis_1e-16_ohm_m2": 32.2}, "structure": {"cell": {"a": 8.897, "b": 5.138, "c": 13.19, "beta": 102.99}, "sites": [["V", "8f", 0.112, 0.0833, 0.0863], ["V", "8f", 0.2213, 0.0835, 0.4137], ["W", "8f", 0.0536, 0.4165, 0.9103], ["Ga", "4e", 0, 0.9302, 0.25], ["Ga", "8f", 0.1736, 0.4096, 0.2502], ["C", "4c", 0.25, 0.25, 0], ["C", "8f", 0.0857, 0.243, 0.5]], "relaxed_in": "r²SCAN", "starting_structure": "a calculated one from the Open Quantum Materials Database"}, "ground_state": {"method": "r²SCAN", "program": "dft", "energy_above_hull_meV_per_atom": 34, "magnetic_order": "none"}, "notes_on_the_results": {"notes": ["The plasma frequency is 4.39 eV along b, 4.38 along a and 2.20 normal to the ab plane, with a root mean square of 3.80. On their own k-mesh, these sums have 0.47 states per eV and atom at the Fermi level.", "The resistivity times λ is 11.0 × 10⁻¹⁶ Ω m² along b, 11.1 along a and 32.2 normal to the ab plane, with a harmonic mean of 14.1."]}, "run_times": {"this_property": ["r²SCAN single point with band energies, 8 runs (24 atoms, 192 k-points): from 17 s (bands at 70 k-points) to 1.7 min (bands at 219 k-points) on 16 vCPUs, summing to 7.0 min.", "BoltzTraP2, band interpolation and Boltzmann transport, 4 runs (24 atoms, 14 bands): from 9 s (70 irreducible k-points) to 14 s (524 irreducible k-points) on 4 vCPUs (AMD EPYC), summing to 43 s.", "Together these used 1.9 vCPU-hours."]}}